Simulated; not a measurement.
{"formula": "RbCuCl3", "space_group": "C2/c", "property": "electric field gradients and quadrupole couplings", "method": {"name": "r²SCAN+U+rVV10 (U = 3 eV on Cu)", "program": "dft", "known_error": "In our tests on 74 crystals, none a known magnet or with a U, 83 quadrupole couplings lay typically 10% from the measured ones, but small ones can be far off, and in four salts with nearly degenerate d orbitals Fe's Mössbauer splittings were mostly 1.6 to 3 times too large."}, "notes": ["The gradients are for atoms at rest. Vzz is the tensor's principal value of largest size. A coupling is the size of eQVzz/h, for the isotope's tabulated quadrupole moment Q (Stone, IAEA, INDC(NDS)-0833, 2021). A site's number counts its element's sites in the structure's order.", "The gradients are those of the magnetic state, whose order, uneven filling of the orbitals or slight distortion can give a site a gradient or an asymmetry that the structure's symmetry forbids. Where it makes a site's atoms differ, the largest is given. An NQR line leaves out the hyperfine field of that order, which would split it.", "The remaining notes are on the crystal's structure and ground state.", "In our tests on five chlorides and bromides, the gap in r²SCAN with a U was up to 1.5 eV too narrow.", "r²SCAN+U+rVV10 can choose the wrong magnetic order, or give one to a crystal that really has none."], "caution": "The crystal's structure or ground state is in some doubt; see the notes after the results.", "structure": {"cell": {"a": 11.936, "b": 6.847, "c": 12.111, "beta": 90.8}, "sites": [["Rb", "8f", 0.1665, 0.4798, 0.3733], ["Cu", "4a", 0, 0, 0], ["Cu", "4e", 0, 0.9582, 0.25], ["Cl", "8f", 0.075, 0.2036, 0.1379], ["Cl", "8f", 0.0845, 0.2753, 0.6433], ["Cl", "8f", 0.1644, 0.0179, 0.9054]], "relaxed_in": "r²SCAN+U+rVV10 (U = 3 eV on Cu)", "starting_structure": "a calculated one from the Materials Project"}, "values": {"sites": {"Rb": {"Vzz_1e21_V_per_m2": 2.78, "asymmetry": 0.57, "isotope": "87Rb", "quadrupole_coupling_size_MHz": 8.97, "highest_NQR_line_MHz": 4.72}, "Cu1": {"Vzz_1e21_V_per_m2": -15.2, "asymmetry": 0.28, "isotope": "63Cu", "quadrupole_coupling_size_MHz": 80.9, "highest_NQR_line_MHz": 41.0}, "Cu2": {"Vzz_1e21_V_per_m2": -16.3, "asymmetry": 0.03, "Vzz_axis": "at 88° to its shortest bond (to Cl)", "isotope": "63Cu", "quadrupole_coupling_size_MHz": 86.9, "highest_NQR_line_MHz": 43.4}, "Cl1": {"Vzz_1e21_V_per_m2": -11.6, "asymmetry": 0.15, "isotope": "35Cl", "quadrupole_coupling_size_MHz": 23.0, "highest_NQR_line_MHz": 11.5}, "Cl2": {"Vzz_1e21_V_per_m2": 11.8, "asymmetry": 0.4, "isotope": "35Cl", "quadrupole_coupling_size_MHz": 23.3, "highest_NQR_line_MHz": 11.9}, "Cl3": {"Vzz_1e21_V_per_m2": 11.9, "asymmetry": 0.32, "isotope": "35Cl", "quadrupole_coupling_size_MHz": 23.5, "highest_NQR_line_MHz": 11.9}}}, "ground_state": {"method": "r²SCAN+U+rVV10", "program": "dft", "energy_above_hull_meV_per_atom": 0, "magnetic_order": "antiferromagnetic"}, "notes_on_the_results": {"notes": ["By Löwdin's projections, Cu1's d orbitals hold 9.42 electrons, and dxy + dx²−y² − (dxz + dyz)/2 − dz² is −0.53, with z along the axis of Vzz; Cu2's d orbitals hold 9.43 electrons, and dxy + dx²−y² − (dxz + dyz)/2 − dz² is −0.54, with z along the axis of Vzz. These counts move charge from anions to cations, so they compare only between sites with like neighbours, and to about 0.03 electron. A positive imbalance makes Vzz more positive, but uneven p orbitals, which aren't counted, often outweigh it.", "The remaining notes are on the crystal's structure and ground state.", "The electrons with a U may settle in several states, and this is the lowest that a search found in this cell."]}, "run_times": {"this_property": ["r²SCAN+U+rVV10 single point with electric field gradients (40 atoms, 54 k-points, spin-polarised): 1.9 min on 16 vCPUs (AMD EPYC).", "r²SCAN+U+rVV10 single point (40 atoms, 54 k-points, spin-polarised): 2.5 min on 16 vCPUs (AMD EPYC).", "Together these used 71 vCPU-minutes."]}}